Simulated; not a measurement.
{"formula": "Hf6NiGa2", "space_group": "P-62m", "property": "electron–phonon coupling and superconductivity", "method": {"name": "Harmonic phonons and their coupling to the electrons by linear response in PBEsol, with spin–orbit coupling, and then the isotropic Eliashberg equations, with an assumed μ* of 0.13, the conventional value (arXiv:cond-mat/9604124), which we take at the phonons' root mean square energy", "program": "dft", "known_error": "In our tests on 11 heavy superconductors it gave 0.4 to 3.4 times the measured transition temperatures, and typically 0.8 times."}, "notes": ["The mesh of phonons stands for a supercell 13 Å wide. The electrons' smearing of 0.4 eV, with which the phonons were calculated, can hide a weak charge-density wave. For the sums over the Fermi surface, the phonons and their coupling were interpolated onto a much denser mesh.", "Spin fluctuations are left out, and if they are strong here they would lower the transition, or remove it.", "Our own script gets the gap at 0 K, which is Δ and not 2Δ, from the isotropic transition by Mitrović's fit, the coherence length from that gap, and the penetration depth from λ and the plasma energy, as means over directions for a crystal without defects.", "It's in PBEsol since we don't run r²SCAN's linear response with spin–orbit coupling."], "caution": "Some of these results are doubtful; see the notes after them.", "structure": {"cell": {"a": 7.72, "c": 3.343}, "sites": [["Hf", "3f", 0.4018, 0, 0], ["Hf", "3g", 0.7475, 0, 0.5], ["Ni", "1a", 0, 0, 0], ["Ga", "2d", "1/3", "2/3", 0.5]], "relaxed_in": "r²SCAN", "starting_structure": "a calculated one from the Open Quantum Materials Database"}, "values": {"electron_phonon_coupling_lambda": 0.77, "lambda_by_the_element_that_moves": {"Hf": 0.63, "Ni": 0.04, "Ga": 0.1}, "three_lowest_branches_share_of_lambda_percent": 47, "most_strongly_coupled_share_of_the_zone_that_gives_half_of_lambda_percent": 22, "superconducting_temperature_K": 3.3, "superconducting_temperature_at_other_mu_star_K": {"0.10": 4.3, "0.16": 2.5}, "superconducting_temperature_anisotropic_K": 3.8, "superconducting_temperature_by_mcmillans_formula_K": 3.6, "superconducting_temperature_by_allen_and_dynes_formula_K": 3.8, "superconducting_gap_meV": 0.53, "gap_spread_percent": 77, "london_penetration_depth_nm": 69, "coherence_length_nm": 76, "sommerfeld_coefficient_with_phonon_enhancement_mJ_per_K2_per_mol_of_formula_units": 34, "states_of_both_spins_at_fermi_level_per_eV_per_atom": 0.9, "plasma_energy_eV": 3.8, "root_mean_square_fermi_speed_1e6_m_per_s": 0.34, "coupling_weighted_logarithmic_mean_phonon_energy_meV": 8.9, "coupling_weighted_root_mean_square_phonon_energy_meV": 12, "lambda_times_mean_square_phonon_energy_meV2": 100, "phonon_energy_below_which_half_of_lambda_lies_meV": 8.5, "highest_phonon_energy_meV": 28}, "ground_state": {"method": "r²SCAN", "program": "dft", "energy_above_hull_meV_per_atom": 0, "magnetic_order": "none"}, "notes_on_the_results": {"notes": ["A separate calculation in r²SCAN, without spin–orbit coupling, found an imaginary harmonic phonon, of 2.5i meV. So the crystal may distort, or its softest phonons may depend much on the method or the meshes, and these values may be well off.", "The values aren't for the structure given, but for the one to which it relaxes again in PBEsol without spin–orbit coupling, where its volume is 2.5% smaller.", "The anisotropic transition temperature is from equations that let the gap vary over the Fermi surface, and follow the density of states away from the Fermi level. At a quarter of that temperature, the middle 90% of the states at the Fermi level have gaps of 0.33 to 0.74 meV, a spread of 77% of their mean.", "With an eighth of the points on the mesh for the Fermi surface, λ comes out within 1%, and the transition within 0.1 K. The full mesh's density of states is within 3% of the converged one. The phonons' own mesh wasn't refined."]}, "run_times": {"this_property": ["PBEsol single point, 2 runs (9 atoms): 11 s (63 k-points) and 30 s (735 k-points) on 4 vCPUs (AMD EPYC).", "PBEsol relaxation (9 atoms, 275 k-points, 6 steps): 35 s on 4 vCPUs (AMD EPYC).", "PBEsol relaxation (9 atoms, 735 k-points, 4 steps): 16 s on 16 vCPUs (AMD EPYC).", "PBEsol+SOC DFPT electron–phonon coupling with its ground state, Boltzmann resistivity and Eliashberg equations (9 atoms, 432 k-points, 16-point q-mesh, 5,488-point fine k- and q-mesh): 65 min on 60 vCPUs (Intel Xeon).", "Together these used 66 vCPU-hours."]}}